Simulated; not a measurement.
{"formula": "C10H12N2O4Zn", "space_group": "P2/c", "property": "spin–orbit splittings at the band edges", "method": {"name": "r²SCAN with spin–orbit coupling", "program": "dft", "known_error": "In our tests on 11 semiconductors with no atom heavier than tellurium, r²SCAN's split-off energies were typically 5% under the measured ones (in Carrier and Wei, arXiv:cond-mat/0403409), while its gaps are usually too narrow, and its spin splittings have had only one test against measurement (Sakano et al., arXiv:1205.3005)."}, "notes": ["The bands, and so the gap, were made self-consistent with spin–orbit coupling, with no atom moved.", "The crystal has an inversion, which with time reversal keeps every level twofold, so no band's spins are split.", "Coordinates of k are in the reciprocal axes of the conventional cell.", "The remaining notes are on the crystal's structure and ground state.", "The gap in r²SCAN+rVV10 is typically 20 to 30% too narrow, by our tests."], "values": {"r²SCAN_gap_without_the_coupling_eV": 3.69, "r²SCAN_gap_with_the_coupling_eV": 3.69, "valence_top_at": "zone-boundary point k = (0.5, 0.5, 0)", "conduction_bottom_at": "near k = (0.21, 0, 0.12)", "valence_spin_splitting_meV": 0, "valence_spin_splitting_coefficient_α_eV_Å": 0, "conduction_spin_splitting_meV": 0, "conduction_spin_splitting_coefficient_α_eV_Å": 0}, "structure": {"cell": {"a": 5.545, "b": 7.085, "c": 13.309, "beta": 105.16}, "sites": [["N", "4g", 0.1934, 0.0754, 0.3421], ["H", "4g", 0.1329, 0.0832, 0.408], ["H", "4g", 0.1735, 0.3777, 0.3307], ["H", "4g", 0.1654, 0.394, 0.0783], ["H", "4g", 0.2583, 0.2571, 0.2291], ["H", "4g", 0.3818, 0.0514, 0.3649], ["H", "4g", 0.3541, 0.1696, 0.9788], ["Zn", "2e", 0, 0.8673, 0.25], ["C", "4g", 0.1359, 0.2522, 0.2813], ["C", "4g", 0.2804, 0.239, 0.6182], ["C", "4g", 0.313, 0.4391, 0.0443], ["C", "4g", 0.3958, 0.3744, 0.5581], ["C", "4g", 0.4164, 0.3147, 0.9868], ["O", "4g", 0.1692, 0.3128, 0.6815], ["O", "4g", 0.2932, 0.0654, 0.6034]], "relaxed_in": "r²SCAN+rVV10", "starting_structure": "a measured one from the Crystallography Open Database"}, "ground_state": {"method": "r²SCAN+rVV10", "program": "dft", "energy_above_hull_meV_per_atom": 122, "magnetic_order": "none"}, "notes_on_the_results": {"notes": ["Without the coupling, neither edge is a threefold level that lies clear of the other bands, so no split-off energy is given."]}, "run_times": {"this_property": ["r²SCAN single point, 2 runs (58 atoms): 7 s (24 k-points) and 16 s (84 k-points) on 16 vCPUs (AMD EPYC).", "r²SCAN single point with band energies, 2 runs (58 atoms, 24 k-points): 13 s (bands at 36 k-points) and 16 s (bands at 61 k-points) on 16 vCPUs (AMD EPYC).", "r²SCAN+SOC single point with band energies (58 atoms, 24 k-points, with a search for the band edges over many further k-points): 35 s on 16 vCPUs (AMD EPYC).", "Together these used 23 vCPU-minutes."]}}